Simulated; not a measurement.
{"formula": "CeHf3O8", "space_group": "P-1", "property": "point defect", "of": {"defect": "Hf on Ce's site"}, "method": {"name": "r²SCAN supercell at one k-point, searched from several starting structures in PBEsol, corrected for its size, and set against HSE06's band edges", "program": "VASP 6.6.1, with our DFT code for the band edges and the permittivity, and pydefect 0.10.1 for the correction", "known_error": "This sort of defect wasn't checked systematically, but donors' levels deeper than 0.1 eV were 0.4 eV from measured ones on average, and anion vacancies' 0.6 eV; formation energies were 0.5 eV off for Schottky and Frenkel pairs, nearly all in halides, and a like calculation of neutral oxygen vacancies was 0.8 eV off."}, "notes": ["Charges from +2 to −2 were calculated, in a supercell of 96 atoms whose images lie 10.9 Å apart. There, at one mean-value k-point, away from Γ, VASP relaxed 17 defect structures with PBEsol, and then, with r²SCAN, the best at each charge that the defect held. A relaxation stops, often at its first step in the second functional, once it is predicted to gain under 4 meV more in the first or 8 meV in the second, and that gain is counted. One that runs out of steps may have up to 50 meV left. The size correction (after Kumagai and Oba) uses a static permittivity of 20 to 31 by axis.", "The band edges are HSE06's, by our DFT code, 3.9 eV apart. Aligned by the mean electrostatic potential, HSE06's valence-band top lies 0.66 eV below r²SCAN's, and its conduction-band bottom 0.93 eV above r²SCAN's, whose gap is 2.34 eV with the supercell's settings. These values leave out spin–orbit coupling, which narrows the ground state's gap by 0.09 eV. Unless it is said below, a deep level stays put while those edges move, so its depth changes by that edge's shift.", "An electron that might trap itself beside it wasn't sought. This Hf has no valence electron left to give once the defect's charge is 0, so at +2 the further holes are on the host's atoms. Only the nearest neighbours are listed, so longer bonds may be left out.", "The remaining notes are on the crystal's structure and ground state.", "The gap in r²SCAN is typically 20 to 30% too narrow, by our tests."], "caution": "Some of these results are doubtful; see the notes after them.", "structure": {"cell": {"a": 5.239, "b": 5.429, "c": 10.404, "alpha": 89.47, "beta": 88.98, "gamma": 82.34}, "sites": [["Ce", "2i", 0.2369, 0.2131, 0.2633], ["Hf", "2i", 0.2225, 0.7101, 0.4822], ["Hf", "2i", 0.2289, 0.2222, 0.7698], ["Hf", "2i", 0.2333, 0.7095, 0.9865], ["O", "2i", 0.0119, 0.4838, 0.1216], ["O", "2i", 0.0455, 0.9601, 0.1212], ["O", "2i", 0.0505, 0.465, 0.6238], ["O", "2i", 0.065, 0.9808, 0.6203], ["O", "2i", 0.4281, 0.9067, 0.8629], ["O", "2i", 0.4434, 0.8539, 0.3464], ["O", "2i", 0.4483, 0.3687, 0.4094], ["O", "2i", 0.4683, 0.3985, 0.8906]], "relaxed_in": "r²SCAN", "starting_structure": "an ordered model of a disordered alloy, made by putting other elements into a structure from the Materials Project or the Crystallography Open Database and relaxing it with the learned potential PET-OMat"}, "values": {"stable_charges": null, "transition_levels": null, "formation_energy_with_fermi_level_at_valence_band_top_eV": null, "formation_energy_with_fermi_level_in_mid_gap_eV": null}, "ground_state": {"method": "r²SCAN", "program": "our DFT code", "energy_above_hull_meV_per_atom": 62, "magnetic_order": "none"}, "notes_on_the_results": {"notes": ["The defect's levels aren't settled, since at a charge of −2 a run didn't finish or didn't settle.", "The study goes on without counting those runs of the defect, so none of the numbers below is settled. That leaves no calculated state at a charge of −2, though one there may be stable. It may lie far lower, so any formation energy below may be far too high, and any charge beyond those that were calculated is a guess. As the Fermi level rises through the gap, the defect's charge goes from +2 to +1, then 0. (+2/+1) isn't settled: it comes out 0.44 eV above the valence-band top and 3.48 eV below the conduction-band bottom, but would move towards the trapped hole's level by as much as that one is too deep. The crossing (+2/0) doesn't depend on that, and lies 0.54 eV above the valence-band top. (+1/0) lies 0.65 eV above the valence-band top and 3.27 eV below the conduction-band bottom: its hole traps itself on a pair of O that were 2.76 Å apart. That comes from the closed shell's own orbital, counted from the band edge, which avoids the self-interaction that spreads such a carrier. This level moves with that edge, so HSE06's shift is no part of its depth. This study doesn't try the perfect crystal, which may trap a hole as deeply by itself.", "At a charge of 0, it has 7 O at 2.04 to 2.32 Å, where Ce had 7 O at 2.14 to 2.44 Å. At a charge of +2, it has 6 O at 1.98 to 2.13 Å, where Ce had 7 O at 2.14 to 2.44 Å (of which 1 O is now 2.87 Å away), and lies 0.4 Å off the site, and one O atom has moved 1.3 Å off its site, and two O have formed a bond of 1.50 Å. At a charge of +1 the defect has the trapped hole. It is shared by two O, which close from 2.76 to 2.48 Å and hold 53% and 22% of its orbital.", "Formation energy, not settled: −0.64 eV with the Fermi level in mid-gap (−1.73 eV at the valence-band top and −0.64 eV at the conduction-band bottom), under the conditions of growth that favour the defect most, with chemical potentials, counted from the elements at 0 K, of −9.21 eV for Hf and −8.95 eV for Ce, in equilibrium with solid CeO₂ from the Materials Project and solid HfO₂ from the Materials Project. Where the energy is below zero, the defect would form until it had moved the Fermi level. These energies put the crystal 62 meV per atom above its competing phases of other formulas, so it is taken as level with them, which narrows the chemical potentials' range or fixes them.", "At a charge of +1 the defect can capture an electron from the conduction-band bottom, which frees 3.27 eV. Its luminescence isn't settled, since its levels aren't, so these numbers are only for information. The atoms then move, by 3.3 amu^½ Å in mass-weighted distance, and give 1.09 eV to phonons, so the emission peaks at 2.18 eV. Of that relaxation, 0.27 eV is the correction for the cell's size, mostly for the ions' polarisation beyond it. The motion and its forces are only those within the cell. By the forces that set off that motion, the phonons' mean energy is 46 meV, and so the Huang–Rhys factor is 24. That makes the band 0.53 eV wide at half its height in the cold, and 0.63 eV at 300 K. The two states' parabolas cross 1.1 eV up, which is the classical barrier to capture without light. Any error in HSE06's gap passes into these energies.", "At a charge of −2 at least one starting structure didn't settle, or rearranged the whole cell, and is left out. Where Hf has a partly filled d or f shell, its levels are less sure, since r²SCAN misplaces such a shell. Much of the conduction-band bottom lies on Ce, whose 4f levels r²SCAN misplaces, so the defect's levels are less sure than usual."]}, "run_times": {"this_property": ["Our DFT code, r²SCAN single point (24 atoms, 40 k-points): 22 s on 4 vCPUs (AMD EPYC 9R45).", "Our DFT code, HSE06 single point with band energies (24 atoms, 50 k-points, bands at 3 k-points): 9.1 min on 16 vCPUs (AMD EPYC).", "Our DFT code, r²SCAN single point with band energies (24 atoms, 64 k-points, bands at 4 k-points): 18 s on 16 vCPUs (AMD EPYC).", "Our DFT code, r²SCAN DFPT Γ-point phonons, permittivity and Born charges with their ground state (24 atoms, 50 k-points, 72-point k-mesh for the field's response in a reduced basis): 28 min on 16 vCPUs (AMD EPYC).", "pydefect, finite-size charge corrections, 20 runs: 2 to 6 s each on 4 vCPUs, summing to 63 s.", "Its runs, timed or not, include those on the perfect crystal, and any on an element, but not those behind its hull of competing phases."]}}